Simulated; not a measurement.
{"formula": "Ti10CrSb5", "space_group": "I422", "property": "Mössbauer parameters", "of": {"nucleus": "121Sb"}, "method": {"name": "r²SCAN", "program": "dft", "known_error": "In our tests its isomer shifts missed 16 measured ones by 0.5 mm/s on average, and its quadrupole couplings missed 83 measured ones of various elements, three of them Sb's, by 10% in the median."}, "notes": ["The parameters are for atoms at rest. Velocities are for the γ ray of 37.13 keV. The coupling is eQVzz, for the ground level's tabulated quadrupole moment Q of −543 mb (Stone, IAEA, INDC(NDS)-0833, 2021). A site's number counts its element's sites in the structure's order.", "The hyperfine field rests on the calculated magnetic order, leaves out its orbital and dipolar parts, and isn't given as a value. At Sb in Pd₂MnSb it was 15% too large (Phys. Rev. C 13, OSTI 7362589).", "The isomer shift is against InSb, from the density at the nucleus by a straight line that is fitted to the measured shifts of 16 sites. In our tests that line put InSb itself at +0.47 mm/s, and not at zero. How well it ranks similar crystals hasn't been tested.", "Spin–orbit coupling is left out, which can move the gradients at and beside Sb. In our tests it moved some heavy elements' by next to nothing, and Bi's in Bi₂Se₃ by over half.", "The gradients are those of the magnetic state, whose order, uneven filling of the orbitals or slight distortion can give a site a gradient or an asymmetry that the structure's symmetry forbids.", "The remaining notes are on the crystal's structure and ground state.", "r²SCAN puts the magnetic metals Cr, Fe and Co too low in energy beside many of their compounds, so one that has been made can seem unstable, most of all where that element is among its competing phases.", "r²SCAN can give a metal moments that are too large, or that the real one lacks, and can choose the wrong order."], "structure": {"cell": {"a": 10.49, "c": 5.283}, "sites": [["Ti", "4c", 0, 0.5, 0], ["Ti", "16k", 0.0758, 0.2198, 0.7633], ["Cr", "2a", 0, 0, 0], ["Sb", "2b", 0, 0, 0.5], ["Sb", "8j", 0.337, 0.837, 0.25]], "relaxed_in": "r²SCAN", "starting_structure": "a calculated one from the Materials Project"}, "values": {"sites": {"Sb1": {"isomer_shift_mm_per_s": 2.77, "quadrupole_coupling_mm_per_s": 1.95, "Vzz_1e21_V_per_m2": -4.44, "asymmetry": 0, "Vzz_axis": "along c (towards a neighbouring Cr)", "contact_hyperfine_field_T": null}, "Sb2": {"isomer_shift_mm_per_s": 2.23, "quadrupole_coupling_mm_per_s": -5.72, "Vzz_1e21_V_per_m2": 13.0, "asymmetry": 0.74, "Vzz_axis": "at 62° to its shortest bond (to Ti)", "contact_hyperfine_field_T": null}}, "mean_isomer_shift_mm_per_s": 2.34}, "ground_state": {"method": "r²SCAN", "program": "dft", "energy_above_hull_meV_per_atom": 18, "magnetic_order": "antiferromagnetic"}, "notes_on_the_results": {"notes": ["At Sb1 the calculation gives a contact hyperfine field of size 2.3 T.", "At Sb2 the calculation gives a contact hyperfine field of zero.", "By Löwdin's projections, Sb1's valence shell holds 1.48 s and 3.89 p electrons, of which the p orbital along the axis of Vzz holds 1.29 electrons, and the two across it 1.30 each on average; Sb2's valence shell holds 1.52 s and 3.90 p electrons, of which the p orbital along the axis of Vzz holds 1.27 electrons, and the two across it 1.32 each on average. These counts move charge from anions to cations, so they compare only between sites with like neighbours, and to about 0.03 electron. In our tests an imbalance of under 0.2 electron followed the gradient poorly. In a few test crystals an s electron was worth about −19 mm/s of shift, and a p electron +1."]}, "run_times": {"this_property": ["r²SCAN single point with electric field gradients, 2 runs (32 atoms, spin-polarised): 1.9 min (90 k-points) and 2.5 min (180 k-points) on 16 vCPUs (AMD EPYC).", "r²SCAN single point (32 atoms, 160 k-points, spin-polarised): 2.8 min on 16 vCPUs (AMD EPYC).", "Together these used 1.9 vCPU-hours."]}}